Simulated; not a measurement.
{"formula": "SrY2S4", "space_group": "Pnma", "property": "point defect", "of": {"defect": "Li on Sr's site"}, "method": {"name": "r²SCAN supercell at one k-point, searched from several starting structures in PBEsol, corrected for its size, and set against HSE06's band edges", "program": "VASP 6.6.1, with our DFT code for the band edges and the permittivity, and pydefect 0.10.1 for the correction", "known_error": "Twenty-four acceptors' levels were 0.26 eV from measured ones on average, and mostly too deep; formation energies were 0.5 eV off for Schottky and Frenkel pairs, nearly all in halides, and a like calculation of neutral oxygen vacancies was 0.8 eV off."}, "notes": ["Charges from +1 to −1 were calculated, in a supercell of 84 atoms whose images lie 12.0 Å apart. There, at one mean-value k-point, away from Γ, VASP relaxed eight defect structures with PBEsol, and then, with r²SCAN, the best at each charge that the defect held. A relaxation stops, often at its first step in the second functional, once it is predicted to gain under 4 meV more in the first or 8 meV in the second, and that gain is counted. One that runs out of steps may have up to 50 meV left. The size correction (after Kumagai and Oba) uses a static permittivity of 14.5 to 17.0 by axis.", "The remaining notes are on the crystal's structure and ground state.", "The gap in r²SCAN is typically 20 to 30% too narrow, by our tests."], "caution": "Some of these results are doubtful; see the notes after them.", "structure": {"cell": {"a": 12.039, "b": 3.992, "c": 14.347}, "sites": [["Sr", "4c", 0.2419, 0.25, 0.162], ["Y", "4c", 0.0666, 0.25, 0.3894], ["Y", "4c", 0.0817, 0.25, 0.8994], ["S", "4c", 0.0866, 0.25, 0.578], ["S", "4c", 0.2933, 0.25, 0.8257], ["S", "4c", 0.3707, 0.25, 0.5275], ["S", "4c", 0.4763, 0.25, 0.2842]], "relaxed_in": "r²SCAN", "starting_structure": "a calculated one from the Materials Project"}, "values": {"host_band_gap_eV": 2.76, "stable_charges": [1, -1], "further_charges_may_be_stable": true, "transition_levels": [{"charges": "+1/-1", "above_valence_band_eV": 0.29, "below_conduction_band_eV": 2.47}], "formation_energy_with_fermi_level_at_valence_band_top_eV": {"+1": 1.21, "-1": 1.79}, "formation_energy_with_fermi_level_in_mid_gap_eV": 0.41, "growth_for_these_energies": {"favours_the_defect": "most", "chemical_potentials_from_elements_at_0_K_eV": {"Li": -2.47, "Sr": -5.19}, "in_equilibrium_with": ["elemental S", "solid Y₂S₃ (structure by analogy)", "solid LiYS₂ from the Materials Project"]}}, "ground_state": {"method": "r²SCAN", "program": "our DFT code", "energy_above_hull_meV_per_atom": 0, "magnetic_order": "none"}, "notes_on_the_results": {"notes": ["Aligned by the mean electrostatic potential, HSE06's valence-band top lies 0.38 eV below r²SCAN's, and its conduction-band bottom 0.14 eV above r²SCAN's, whose gap is 2.24 eV with the supercell's settings. Unless it is said below, a deep level stays put while those edges move, so its depth changes by that edge's shift.", "The level (+1/−1) takes more than one electron at once, but there the charge 0 lies 0.00 eV higher with its hole self-trapped (and its self-interaction taken out), so near that a negative U isn't shown.", "At a charge of −1, it has 3 S at 2.48 to 2.55 Å, where Sr had 8 S at 3.09 to 3.32 Å (of which 5 S are now 3.47 to 4.59 Å away), and lies 1.1 Å off the site. At a charge of +1, it has 5 S at 2.69 to 3.06 Å, where Sr had 8 S at 3.09 to 3.32 Å (of which 3 S are now 3.32 to 3.62 Å away), and lies 0.5 Å off the site, and one S atom has moved 1.3 Å off its site.", "The following capture's numbers are only for information, and aren't settled, since one of its two states is never stable. At a charge of 0 the defect can capture an electron from the conduction-band bottom, which frees 2.47 eV. The atoms then move, by 2.8 amu^½ Å in mass-weighted distance, and give 0.52 eV to phonons, so the emission peaks at 1.95 eV. Of that relaxation, 0.17 eV is the correction for the cell's size, mostly for the ions' polarisation beyond it. The motion and its forces are only those within the cell. By the forces that set off that motion, the phonons' mean energy is 27 meV, and so the Huang–Rhys factor is 19. That makes the band 0.28 eV wide at half its height in the cold, and 0.40 eV at 300 K. The two states' parabolas cross 1.8 eV up, which is the classical barrier to capture without light. Any error in HSE06's gap passes into these energies. This capture is at the level (0/−1), 0.29 eV above the valence-band top and 2.47 eV below the conduction-band bottom. That isn't among the levels above, since the state at a charge of 0 misses being stable by 0.00 eV where it comes nearest. In that state the hole traps itself. 54% of its orbital is on one S. The S's 3 bonds to Y, of 2.66 Å, lengthen by 0.10 Å, and its bond to Sr, of 3.11 Å, lengthens by 0.23 Å.", "With the Fermi level at the valence-band top, the formation energy is 1.50 eV at a charge of 0. By these runs that charge is never stable.", "With the Fermi level less than 0.97 eV below the conduction-band bottom its energy is below zero, so it would form until it had pushed the Fermi level back.", "Places off the site weren't searched at a charge of −1, and so small an ion may lie lower at one. This Li has no valence electron left to give once the defect's charge is −1, so at +1 the further holes are on the host's atoms, some of which may have formed a new bond. Only the nearest neighbours are listed, so longer bonds may be left out. HSE06 often makes so wide a gap too narrow, by a few tenths of an eV or, in the widest, by over 2 eV, so levels may lie further from one edge or both than is given, and one just inside the true gap may be missed. The edges' error also passes into the formation energies of charged states, and of those with a shallow or localised carrier."]}, "run_times": {"this_property": ["Our DFT code, r²SCAN single point (28 atoms, 12 k-points): 19 s on 4 vCPUs (AMD EPYC).", "Our DFT code, HSE06 single point (28 atoms, 12 k-points): 1.8 min on 32 vCPUs (AMD EPYC).", "Our DFT code, r²SCAN single point with band energies (28 atoms, 32 k-points, bands at 4 k-points): 11 s on 16 vCPUs (AMD EPYC).", "Our DFT code, r²SCAN DFPT Γ-point phonons, permittivity and Born charges with their ground state (28 atoms, 24 k-points, further k-points of its own for the field's response): 2.8 min on 16 vCPUs (AMD EPYC).", "pydefect, finite-size charge corrections, 16 runs: 2 to 5 s each on 4 vCPUs (AMD EPYC), summing to 48 s.", "Its runs, timed or not, include those on the perfect crystal, and any on an element, but not those behind its hull of competing phases."]}}